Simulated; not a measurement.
{"formula": "Y2ZnB2", "space_group": "Cmmm", "property": "Bader charges", "method": {"name": "r²SCAN, with Bader's analysis of the density", "program": "our DFT code", "known_error": "In our tests on over 100 crystals, our DFT code's and VASP's mean charges of an element differed by 0.01 e in the median, and by about 0.3 e at most, in perchlorates, where our DFT code's match a calculation with all the electrons."}, "notes": ["A Bader charge is not an oxidation state: in a salt it's usually smaller, and in an alloy it also counts how the atoms share the space.", "Our own script averages the atoms' charges, and gives any maximum of the density on a bond between two like atoms of a non-metal or metalloid to those atoms.", "Electrons between the atoms, as in an electride, count as an atom's unless the density has a maximum there."], "caution": "The crystal's structure or ground state is in some doubt; see the notes after the results.", "structure": {"cell": {"a": 3.227, "b": 13.883, "c": 3.702}, "sites": [["Y", "4i", 0, 0.1348, 0], ["Zn", "2c", 0.5, 0, 0.5], ["B", "4j", 0, 0.2722, 0.5]], "relaxed_in": "r²SCAN", "starting_structure": "a calculated one from the Open Quantum Materials Database"}, "values": {"mean_charges_e": {"Y": 1.58, "Zn": -1.11, "B": -1.02}, "mean_basin_volumes_Å3": {"Y": 15.4, "Zn": 25.0, "B": 13.5}}, "ground_state": {"method": "r²SCAN", "program": "our DFT code", "energy_above_hull_meV_per_atom": 62, "magnetic_order": "ferromagnetic"}, "notes_on_the_results": {"notes": ["The remaining notes are on the crystal's structure and ground state.", "DFT often gives a metal weak moments that the real one lacks, so this one's may not be real."]}, "run_times": {"this_property": ["Our DFT code, r²SCAN single point with Bader charges (5 atoms, 1,050 k-points, spin-polarised): 52 s on 4 vCPUs (AMD EPYC)."]}}